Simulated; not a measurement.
{"formula": "CuGaTeS", "space_group": "Cc", "property": "point defect", "of": {"defect": "V on Cu's site"}, "method": {"name": "HSE06 supercell at one k-point, with the atoms held where r²SCAN left them after a search in PBEsol, and corrected for its size", "program": "VASP 6.6.1, with our DFT code for the band gap and the permittivities, and pydefect 0.10.1 for the correction", "known_error": "Twelve levels of V to Ni in five semiconductors, none an oxide or halide, lay 0.2 eV too near the valence band on average and up to 0.75."}, "notes": ["Charges from +4 to −4 were calculated, in a supercell of 48 atoms whose images lie 10.6 Å apart. There, at one mean-value k-point, away from Γ, VASP relaxed 56 defect structures with PBEsol, and then, with r²SCAN, the best at each charge that the defect held. A relaxation stops, often at its first step in the second functional, once it is predicted to gain under 4 meV more in the first or 8 meV in the second, and that gain is counted. One that runs out of steps may have up to 50 meV left. The size correction (after Kumagai and Oba) uses a static permittivity of 11.8 to 12.9 by axis.", "Where V has a partly filled d or f shell, its levels are less sure, since its structures and spins come from semilocal functionals, and a hybrid too can misplace such a shell.", "Only the nearest neighbours are listed, so longer bonds may be left out.", "The remaining notes are on the crystal's structure and ground state.", "r²SCAN puts Cu's and Ag's filled d levels too high, so such a compound's gap is typically 0.6 to 1.1 eV too narrow, and can close."], "values": {"host_band_gap_eV": 1.62, "stable_charges": [1, 0], "transition_levels": [{"charges": "+1/0", "above_valence_band_eV": 1.42, "below_conduction_band_eV": 0.2}]}, "structure": {"cell": {"a": 8.021, "b": 8.025, "c": 6.854, "beta": 124.91}, "sites": [["Cu", "4a", 0, 0.1517, 0], ["Ga", "4a", 0.0433, 0.3916, 0.4996], ["Te", "4a", 0.1456, 0.1189, 0.7502], ["S", "4a", 0.1524, 0.3752, 0.2495]], "relaxed_in": "r²SCAN", "starting_structure": "a calculated one from the Open Quantum Materials Database"}, "ground_state": {"method": "r²SCAN", "program": "our DFT code", "energy_above_hull_meV_per_atom": 40, "magnetic_order": "none"}, "notes_on_the_results": {"notes": ["VASP then ran HSE06 on six of the defect's structures and on the perfect cell, with the atoms held. Those are the states that were stable in r²SCAN or might become so, with any other spin that lay lowest in PBEsol but that neither of the two could hold, and the hybrid hasn't tested any other charge. The valence-band top is the perfect cell's highest level, moved by r²SCAN's step from its k-point to the true top, and the gap of 1.6 eV is HSE06's by our DFT code. These values leave out spin–orbit coupling, which narrows the ground state's gap by 0.03 eV.", "As the Fermi level rises through the gap, the defect's charge goes from +1 to 0. (+1/0) lies 1.42 eV above the valence-band top and 0.20 eV below the conduction-band bottom. No negative state was found to be stable in the gap (though the crossing (0/−1) lies only 0.35 eV inside the conduction band).", "Counting from the valence-band top, the study from r²SCAN's energies, in the same gap, has (+2/+1) at 0.21 eV; (+1/0) at 1.37 eV.", "At a charge of +1, with three unpaired electrons and 93% of the atoms' spin on one V, it has 2 S at 2.41 Å and 2 Te at 2.76 Å, where Cu had 2 S at 2.29 Å and 2 Te at 2.59 Å. At a charge of 0, with four unpaired electrons and 87% of the atoms' spin on one V, it has 2 S at 2.39 Å and 2 Te at 2.74 Å, where Cu had 2 S at 2.29 Å and 2 Te at 2.59 Å.", "In HSE06 some of the charge is in a band at a charge of +4, so that state is left out."]}, "run_times": {"this_property": ["Our DFT code, r²SCAN single point (8 atoms, 60 k-points): 13 s on 4 vCPUs (AMD EPYC).", "Our DFT code, HSE06 single point with band energies (8 atoms, 80 k-points, bands at 4 k-points): 2.7 min on 16 vCPUs (AMD EPYC).", "Our DFT code, r²SCAN single point with band energies (8 atoms, 5×5×5 k-mesh, bands at 4 k-points): 18 s on 4 vCPUs (AMD EPYC).", "Our DFT code, r²SCAN DFPT Γ-point phonons, permittivity and Born charges with their ground state (8 atoms, 128 k-points, further k-points of its own for the field's response): 3.0 min on 16 vCPUs (AMD EPYC).", "pydefect, finite-size charge corrections, 68 runs: 2 to 3 s each on 4 vCPUs (AMD EPYC), summing to 2.5 min.", "Its runs, timed or not, include those on the perfect crystal, and the semilocal search for the defect's structures."]}}